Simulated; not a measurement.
{"material": "amorphous Sc₀.₅Si₀.₅O₁.₂₇N₀.₃₂ on GaN", "family": "amorphous insulators on GaN and silicon carbide", "design": {"channel": "GaN", "host": "Sc", "guest": "Si", "share": 0.5, "nitrogen": 0.2}, "what": "one periodic stack of amorphous Sc₀.₅Si₀.₅O₁.₂₇N₀.₃₂ and GaN(0001), with two interfaces", "formula": "Ga120Sc23H18N137O64Si23", "method": "Quenched from the melt with the learned potential PET-MAD, and partly relaxed in r²SCAN with the channel's inner planes held. The barriers use this stack's line-up, HSE06 edges for the channel, and dielectric-dependent PBE0 edges for the vibrating glass. The channel is two mirrored halves, whose backs are capped with hydrogen and face each other across a gap.", "check_against_measurements": {"summary": "Barriers for holes were compared with 18 photoemission values from three groups, mostly of simple oxides on GaN. A change of insulator within one group's values was 0.63 eV off, against 1.03 eV for predicting no change, but among the metal oxides alone it was hardly better than predicting no change. Barriers for electrons failed the same check (1.6 eV off, no better than no change), and oxynitrides, the interface's own dipole and the other properties are unchecked.", "properties": {"barrier for holes": {"bar": "missed, with an error in a change of 0.63 eV, where 0.5 was allowed and predicting no change gives 1.03", "least_change_taken_as_resolved": "0.65 eV"}}, "failed": {"barrier for electrons": "an error in a change of 1.63 eV, against a bar of 0.50 and 1.60 for predicting no change"}}, "known_limit": "Against 12 measured cases on GaN and SiC, ten of this method's conduction edges were within about 0.8 eV, as often high as low. MgO's was about 3 eV too low, and that of an oxide of Al and Ti 1.5 eV too high. So a change in the barrier for electrons between insulators was no better than predicting none.", "caveats": ["By our own rule, a cell is partly crystallised if its cations' strongest Bragg peak is over half a perfect crystal's. Glassy ones have 0.15 to 0.4 of it, and some lie between.", "The hybrid's gaps of these glasses can miss those of real films by about 2 eV either way. Silica's is 9.9 eV against a measured 8.9 (Afanas'ev and Stesmans, 2000), and MgO's barriers on GaN are 2.3 eV for holes and 0.1 for electrons, against a measured 1.2 and 2.8 (Supardan and colleagues, 2019)."], "against_photoemission": "This very pair wasn't compared. In the check's SiO₂ on GaN, the barrier for holes is within 0.1 eV of the median of 2 series of measurements (whose values span 1.2 eV). Nitrogen moves the valence edge, and this design may miss by another amount.", "quench_ps": 13.8, "partly_crystallised": false, "strongest_bragg_peak_of_the_cations": 0.246, "barriers_ev": {"electrons": 1.853, "holes": 0.871}, "r2scan_gap_at_one_k_point_ev": 1.912, "largest_force_left_ev_angstrom": 0.172, "structure_from_learned_potential": {"lattice_angstrom": [[9.567, 5.524, 0.0], [-9.567, 5.524, 0.0], [0.0, 0.0, 46.049]], "sites_fractional": [["Ga", 0.9999, 0.5005, 0.6074], ["Ga", 0.1647, 0.8295, 0.613], ["Ga", 0.0003, 0.9952, 0.6089], ["Ga", 0.1699, 0.3331, 0.6083], ["Ga", 0.3277, 0.6655, 0.6122], ["Ga", 0.3303, 0.17, 0.6103], ["Ga", 0.4987, 0.4997, 0.6051], ["Ga", 0.6662, 0.8353, 0.6113], ["Ga", 0.4995, 0.0073, 0.6097], ["Ga", 0.6702, 0.335, 0.6061], ["Ga", 0.826, 0.6654, 0.6083], ["Ga", 0.8357, 0.1576, 0.6093], ["N", 0.1667, 0.668, 0.5955], ["N", 0.328, 0.9994, 0.5974], ["N", 0.1653, 0.1649, 0.5948], ["N", 0.3331, 0.5047, 0.5949], ["N", 0.4968, 0.8358, 0.5979], ["N", 0.5, 0.3334, 0.5936], ["N", 0.6638, 0.669, 0.5946], ["N", 0.8323, 0.9929, 0.5945], ["N", 0.6709, 0.1648, 0.5949], ["N", 0.8335, 0.5034, 0.5943], ["N", 0.9994, 0.8252, 0.5959], ["N", 0.0005, 0.331, 0.596], ["Ga", 0.1675, 0.668, 0.5534], ["Ga", 0.3318, 0.9994, 0.5539], ["Ga", 0.1667, 0.1662, 0.5528], ["Ga", 0.3326, 0.5014, 0.5527], ["Ga", 0.4995, 0.8333, 0.5543], ["Ga", 0.4995, 0.3327, 0.552], ["Ga", 0.6671, 0.668, 0.5524], ["Ga", 0.8331, 0.9987, 0.5528], ["Ga", 0.6673, 0.1656, 0.5527], ["Ga", 0.8335, 0.501, 0.5522], ["Ga", 0.0008, 0.832, 0.5534], ["Ga", 0.9999, 0.3325, 0.5531], ["N", 0.0, 0.5, 0.539], ["N", 0.1667, 0.8333, 0.539], ["N", 0.0, 0.0, 0.539], ["N", 0.1667, 0.3333, 0.539], ["N", 0.3333, 0.6667, 0.539], ["N", 0.3333, 0.1667, 0.539], ["N", 0.5, 0.5, 0.539], ["N", 0.6667, 0.8333, 0.539], ["N", 0.5, 0.0, 0.539], ["N", 0.6667, 0.3333, 0.539], ["N", 0.8333, 0.6667, 0.539], ["N", 0.8333, 0.1667, 0.539], ["Ga", 0.0, 0.5, 0.4965], ["Ga", 0.1667, 0.8333, 0.4965], ["Ga", 0.0, 0.0, 0.4965], ["Ga", 0.1667, 0.3333, 0.4965], ["Ga", 0.3333, 0.6667, 0.4965], ["Ga", 0.3333, 0.1667, 0.4965], ["Ga", 0.5, 0.5, 0.4965], ["Ga", 0.6667, 0.8333, 0.4965], ["Ga", 0.5, 0.0, 0.4965], ["Ga", 0.6667, 0.3333, 0.4965], ["Ga", 0.8333, 0.6667, 0.4965], ["Ga", 0.8333, 0.1667, 0.4965], ["N", 0.1667, 0.6667, 0.4826], ["N", 0.3333, 1.0, 0.4826], ["N", 0.1667, 0.1667, 0.4826], ["N", 0.3333, 0.5, 0.4826], ["N", 0.5, 0.8333, 0.4826], ["N", 0.5, 0.3333, 0.4826], ["N", 0.6667, 0.6667, 0.4826], ["N", 0.8333, 1.0, 0.4826], ["N", 0.6667, 0.1667, 0.4826], ["N", 0.8333, 0.5, 0.4826], ["N", 0.0, 0.8333, 0.4826], ["N", 1.0, 0.3333, 0.4826], ["Ga", 0.1667, 0.6667, 0.4401], ["Ga", 0.3333, 1.0, 0.4401], ["Ga", 0.1667, 0.1667, 0.4401], ["Ga", 0.3333, 0.5, 0.4401], ["Ga", 0.5, 0.8333, 0.4401], ["Ga", 0.5, 0.3333, 0.4401], ["Ga", 0.6667, 0.6667, 0.4401], ["Ga", 0.8333, 1.0, 0.4401], ["Ga", 0.6667, 0.1667, 0.4401], ["Ga", 0.8333, 0.5, 0.4401], ["Ga", 0.0, 0.8333, 0.4401], ["Ga", 1.0, 0.3333, 0.4401], ["N", 0.0, 0.5, 0.4262], ["N", 0.1667, 0.8333, 0.4262], ["N", 0.0, 0.0, 0.4262], ["N", 0.1667, 0.3333, 0.4262], ["N", 0.3333, 0.6667, 0.4262], ["N", 0.3333, 0.1667, 0.4262], ["N", 0.5, 0.5, 0.4262], ["N", 0.6667, 0.8333, 0.4262], ["N", 0.5, 0.0, 0.4262], ["N", 0.6667, 0.3333, 0.4262], ["N", 0.8333, 0.6667, 0.4262], ["N", 0.8333, 0.1667, 0.4262], ["Ga", 0.0, 0.5, 0.3837], ["Ga", 0.1667, 0.8333, 0.3837], ["Ga", 0.0, 0.0, 0.3837], ["Ga", 0.1667, 0.3333, 0.3837], ["Ga", 0.3333, 0.6667, 0.3837], ["Ga", 0.3333, 0.1667, 0.3837], ["Ga", 0.5, 0.5, 0.3837], ["Ga", 0.6667, 0.8333, 0.3837], ["Ga", 0.5, 0.0, 0.3837], ["Ga", 0.6667, 0.3333, 0.3837], ["Ga", 0.8333, 0.6667, 0.3837], ["Ga", 0.8333, 0.1667, 0.3837], ["N", 0.1667, 0.6667, 0.3698], ["N", 0.3333, 1.0, 0.3698], ["N", 0.1667, 0.1667, 0.3698], ["N", 0.3333, 0.5, 0.3698], ["N", 0.5, 0.8333, 0.3698], ["N", 0.5, 0.3333, 0.3698], ["N", 0.6667, 0.6667, 0.3698], ["N", 0.8333, 1.0, 0.3698], ["N", 0.6667, 0.1667, 0.3698], ["N", 0.8333, 0.5, 0.3698], ["N", 0.0, 0.8333, 0.3698], ["N", 1.0, 0.3333, 0.3698], ["H", 0.3333, 1.0, 0.3476], ["H", 0.1667, 0.1667, 0.3476], ["H", 0.3333, 0.5, 0.3476], ["H", 0.5, 0.8333, 0.3476], ["H", 0.6667, 0.6667, 0.3476], ["H", 0.6667, 0.1667, 0.3476], ["H", 0.8333, 0.5, 0.3476], ["H", 0.0, 0.8333, 0.3476], ["H", 1.0, 0.3333, 0.3476], ["Ga", 0.0044, 0.5066, 0.9975], ["Ga", 0.1649, 0.8357, 0.9998], ["Ga", 0.9964, 0.9981, 0.997], ["Ga", 0.1623, 0.3319, 0.0014], ["Ga", 0.3321, 0.6706, 0.006], ["Ga", 0.3271, 0.1652, 0.9989], ["Ga", 0.4957, 0.5019, 0.0016], ["Ga", 0.6633, 0.8338, 0.0001], ["Ga", 0.4971, 0.0018, 0.0032], ["Ga", 0.66, 0.3333, 0.999], ["Ga", 0.834, 0.6688, 0.9979], ["Ga", 0.8278, 0.1678, 0.0001], ["N", 0.1624, 0.6699, 0.0155], ["N", 0.3287, 0.001, 0.0149], ["N", 0.1614, 0.1643, 0.0138], ["N", 0.3297, 0.4998, 0.0154], ["N", 0.502, 0.8376, 0.0155], ["N", 0.4944, 0.3337, 0.0136], ["N", 0.6664, 0.6671, 0.0134], ["N", 0.8314, 0.0013, 0.0133], ["N", 0.6639, 0.1707, 0.0147], ["N", 0.8322, 0.5, 0.0112], ["N", 0.9978, 0.8335, 0.0131], ["N", 0.9959, 0.3363, 0.0127], ["Ga", 0.1646, 0.6671, 0.0572], ["Ga", 0.3319, 0.0, 0.0568], ["Ga", 0.1658, 0.1654, 0.056], ["Ga", 0.333, 0.4989, 0.0575], ["Ga", 0.5018, 0.8348, 0.0576], ["Ga", 0.4991, 0.3326, 0.0562], ["Ga", 0.6675, 0.667, 0.0561], ["Ga", 0.834, 0.0003, 0.0558], ["Ga", 0.667, 0.1679, 0.0567], ["Ga", 0.8335, 0.5002, 0.0551], ["Ga", 0.9997, 0.8337, 0.0557], ["Ga", 0.9993, 0.3342, 0.0559], ["N", 0.0, 0.5, 0.0703], ["N", 0.1667, 0.8333, 0.0703], ["N", 0.0, 0.0, 0.0703], ["N", 0.1667, 0.3333, 0.0703], ["N", 0.3333, 0.6667, 0.0703], ["N", 0.3333, 0.1667, 0.0703], ["N", 0.5, 0.5, 0.0703], ["N", 0.6667, 0.8333, 0.0703], ["N", 0.5, 0.0, 0.0703], ["N", 0.6667, 0.3333, 0.0703], ["N", 0.8333, 0.6667, 0.0703], ["N", 0.8333, 0.1667, 0.0703], ["Ga", 0.0, 0.5, 0.1128], ["Ga", 0.1667, 0.8333, 0.1128], ["Ga", 0.0, 0.0, 0.1128], ["Ga", 0.1667, 0.3333, 0.1128], ["Ga", 0.3333, 0.6667, 0.1128], ["Ga", 0.3333, 0.1667, 0.1128], ["Ga", 0.5, 0.5, 0.1128], ["Ga", 0.6667, 0.8333, 0.1128], ["Ga", 0.5, 0.0, 0.1128], ["Ga", 0.6667, 0.3333, 0.1128], ["Ga", 0.8333, 0.6667, 0.1128], ["Ga", 0.8333, 0.1667, 0.1128], ["N", 0.1667, 0.6667, 0.1267], ["N", 0.3333, 1.0, 0.1267], ["N", 0.1667, 0.1667, 0.1267], ["N", 0.3333, 0.5, 0.1267], ["N", 0.5, 0.8333, 0.1267], ["N", 0.5, 0.3333, 0.1267], ["N", 0.6667, 0.6667, 0.1267], ["N", 0.8333, 1.0, 0.1267], ["N", 0.6667, 0.1667, 0.1267], ["N", 0.8333, 0.5, 0.1267], ["N", 0.0, 0.8333, 0.1267], ["N", 1.0, 0.3333, 0.1267], ["Ga", 0.1667, 0.6667, 0.1692], ["Ga", 0.3333, 1.0, 0.1692], ["Ga", 0.1667, 0.1667, 0.1692], ["Ga", 0.3333, 0.5, 0.1692], ["Ga", 0.5, 0.8333, 0.1692], ["Ga", 0.5, 0.3333, 0.1692], ["Ga", 0.6667, 0.6667, 0.1692], ["Ga", 0.8333, 1.0, 0.1692], ["Ga", 0.6667, 0.1667, 0.1692], ["Ga", 0.8333, 0.5, 0.1692], ["Ga", 0.0, 0.8333, 0.1692], ["Ga", 1.0, 0.3333, 0.1692], ["N", 0.0, 0.5, 0.1831], ["N", 0.1667, 0.8333, 0.1831], ["N", 0.0, 0.0, 0.1831], ["N", 0.1667, 0.3333, 0.1831], ["N", 0.3333, 0.6667, 0.1831], ["N", 0.3333, 0.1667, 0.1831], ["N", 0.5, 0.5, 0.1831], ["N", 0.6667, 0.8333, 0.1831], ["N", 0.5, 0.0, 0.1831], ["N", 0.6667, 0.3333, 0.1831], ["N", 0.8333, 0.6667, 0.1831], ["N", 0.8333, 0.1667, 0.1831], ["Ga", 0.0, 0.5, 0.2256], ["Ga", 0.1667, 0.8333, 0.2256], ["Ga", 0.0, 0.0, 0.2256], ["Ga", 0.1667, 0.3333, 0.2256], ["Ga", 0.3333, 0.6667, 0.2256], ["Ga", 0.3333, 0.1667, 0.2256], ["Ga", 0.5, 0.5, 0.2256], ["Ga", 0.6667, 0.8333, 0.2256], ["Ga", 0.5, 0.0, 0.2256], ["Ga", 0.6667, 0.3333, 0.2256], ["Ga", 0.8333, 0.6667, 0.2256], ["Ga", 0.8333, 0.1667, 0.2256], ["N", 0.1667, 0.6667, 0.2395], ["N", 0.3333, 1.0, 0.2395], ["N", 0.1667, 0.1667, 0.2395], ["N", 0.3333, 0.5, 0.2395], ["N", 0.5, 0.8333, 0.2395], ["N", 0.5, 0.3333, 0.2395], ["N", 0.6667, 0.6667, 0.2395], ["N", 0.8333, 1.0, 0.2395], ["N", 0.6667, 0.1667, 0.2395], ["N", 0.8333, 0.5, 0.2395], ["N", 0.0, 0.8333, 0.2395], ["N", 1.0, 0.3333, 0.2395], ["H", 0.3333, 1.0, 0.2617], ["H", 0.1667, 0.1667, 0.2617], ["H", 0.3333, 0.5, 0.2617], ["H", 0.5, 0.8333, 0.2617], ["H", 0.6667, 0.6667, 0.2617], ["H", 0.6667, 0.1667, 0.2617], ["H", 0.8333, 0.5, 0.2617], ["H", 0.0, 0.8333, 0.2617], ["H", 1.0, 0.3333, 0.2617], ["Si", 0.9694, 0.6929, 0.7892], ["O", 0.8998, 0.1166, 0.8578], ["O", 0.4958, 0.7276, 0.7937], ["Sc", 0.783, 0.5034, 0.8892], ["O", 0.4988, 0.5113, 0.648], ["O", 0.2019, 0.2907, 0.7452], ["O", 0.1402, 0.0307, 0.7626], ["O", 0.8547, 0.131, 0.6487], ["O", 0.7801, 0.4513, 0.8403], ["Si", 0.1688, 0.3027, 0.7106], ["O", 0.6707, 0.0238, 0.9093], ["O", 0.4586, 0.8727, 0.8591], ["Si", 0.7193, 0.9693, 0.7426], ["Si", 0.8625, 0.4116, 0.816], ["Si", 0.2393, 0.1974, 0.7661], ["Si", 0.6915, 0.7417, 0.8755], ["O", 0.9045, 0.3154, 0.834], ["N", 0.1111, 0.6623, 0.7031], ["N", 0.86, 0.7028, 0.8148], ["Sc", 0.4577, 0.4487, 0.8785], ["Sc", 0.2896, 0.9834, 0.7805], ["Si", 0.3808, 0.6277, 0.7704], ["Si", 0.5185, 0.2076, 0.6596], ["O", 0.5296, 0.6829, 0.8907], ["O", 0.1315, 0.3219, 0.8357], ["O", 0.479, 0.0101, 0.9631], ["Si", 0.0176, 0.4886, 0.7161], ["O", 0.6249, 0.4962, 0.9134], ["O", 0.296, 0.656, 0.6517], ["O", 0.6262, 0.3151, 0.9589], ["O", 0.0086, 0.947, 0.8425], ["O", 0.7636, 0.8698, 0.761], ["N", 0.3492, 0.3889, 0.6981], ["Sc", 0.0402, 0.7856, 0.8486], ["O", 0.2009, 0.7565, 0.8461], ["O", 0.2151, 0.344, 0.6471], ["N", 0.9272, 0.6963, 0.7544], ["Si", 0.2023, 0.6906, 0.9482], ["O", 0.9777, 0.5526, 0.8008], ["Sc", 0.9238, 0.9868, 0.6786], ["O", 0.2638, 0.2657, 0.7989], ["N", 0.8086, 0.8278, 0.9042], ["O", 0.6658, 0.3253, 0.6456], ["N", 0.3183, 0.1438, 0.9571], ["N", 0.3777, 0.2225, 0.6502], ["O", 0.2635, 0.4979, 0.7899], ["O", 0.685, 0.2758, 0.7404], ["Sc", 0.8529, 0.9022, 0.8123], ["O", 0.7771, 0.6431, 0.6505], ["Si", 0.9694, 0.2104, 0.8292], ["Sc", 0.9238, 0.3117, 0.6702], ["Sc", 0.4617, 0.859, 0.9019], ["N", 0.7008, 0.8279, 0.8442], ["O", 0.6045, 0.4849, 0.7365], ["N", 0.402, 0.8362, 0.6951], ["O", 0.1744, 0.3377, 0.9614], ["O", 0.6105, 0.6313, 0.6969], ["Si", 0.704, 0.293, 0.7046], ["O", 0.3002, 0.9182, 0.7407], ["O", 0.0552, 0.5548, 0.958], ["N", 0.857, 0.4434, 0.6984], ["Si", 0.7189, 0.5595, 0.8283], ["Si", 0.3379, 0.0029, 0.9473], ["O", 0.4045, 0.9633, 0.8104], ["O", 0.5073, 0.0546, 0.6505], ["Sc", 0.4753, 0.3364, 0.9368], ["O", 0.3123, 0.704, 0.7524], ["O", 0.8375, 0.6825, 0.9571], ["Sc", 0.7777, 0.7223, 0.7345], ["Si", 0.3929, 0.8447, 0.7316], ["Sc", 0.8338, 0.1902, 0.8894], ["Si", 0.3159, 0.0778, 0.8902], ["O", 0.0153, 0.9665, 0.6466], ["N", 0.9885, 0.9906, 0.956], ["O", 0.3236, 0.3858, 0.9129], ["O", 0.4855, 0.5094, 0.9602], ["O", 0.5549, 0.931, 0.7442], ["N", 0.1475, 0.0239, 0.9023], ["Si", 0.8179, 0.2814, 0.7581], ["Sc", 0.6467, 0.1674, 0.937], ["O", 0.9581, 0.6873, 0.8893], ["O", 0.2719, 0.6846, 0.917], ["O", 0.0797, 0.1468, 0.6978], ["N", 0.0803, 0.3878, 0.7028], ["O", 0.1186, 0.825, 0.7982], ["Si", 0.2684, 0.3977, 0.8152], ["Sc", 0.587, 0.3572, 0.7685], ["O", 0.3911, 0.4939, 0.8388], ["O", 0.7611, 0.3101, 0.7896], ["O", 0.3946, 0.2052, 0.7642], ["O", 0.9293, 0.11, 0.8024], ["Sc", 0.9445, 0.6249, 0.6713], ["N", 0.3986, 0.0134, 0.9125], ["Si", 0.4876, 0.5064, 0.7183], ["O", 0.9618, 0.4207, 0.7497], ["Sc", 0.9969, 0.8305, 0.929], ["O", 0.7315, 0.1716, 0.6925], ["O", 0.3124, 0.0184, 0.8574], ["O", 0.9668, 0.1499, 0.9115], ["Sc", 0.1418, 0.1643, 0.9353], ["O", 0.7901, 0.1484, 0.9605], ["O", 0.7454, 0.9453, 0.7086], ["Sc", 0.3088, 0.5077, 0.9412], ["Si", 0.6408, 0.6605, 0.6615], ["Si", 0.3435, 0.9022, 0.8419], ["O", 0.4446, 0.5777, 0.744], ["O", 0.9761, 0.491, 0.6468], ["Sc", 0.0849, 0.83, 0.7281], ["O", 0.1591, 0.7916, 0.6545], ["N", 0.6608, 0.8171, 0.6526], ["O", 0.6568, 0.8228, 0.9596], ["O", 0.9264, 0.8127, 0.703], ["Sc", 0.6719, 0.6705, 0.9379], ["Sc", 0.8132, 0.9948, 0.939], ["Sc", 0.9722, 0.0058, 0.88], ["O", 0.4235, 0.2493, 0.8897], ["Sc", 0.4963, 0.7271, 0.8356], ["O", 0.768, 0.3166, 0.9032], ["Sc", 0.6116, 0.9591, 0.6772], ["Si", 0.3539, 0.3574, 0.6615], ["N", 0.1912, 0.8393, 0.9561], ["Si", 0.25, 0.7346, 0.6756], ["O", 0.6077, 0.4652, 0.8037], ["O", 0.809, 0.1339, 0.7534], ["O", 0.5476, 0.2518, 0.6941], ["O", 0.3262, 0.6771, 0.9664], ["N", 0.6699, 0.5816, 0.8619]]}, "structure_after_r2scan": {"lattice_angstrom": [[9.567, 5.524, 0.0], [-9.567, 5.524, 0.0], [0.0, 0.0, 46.049]], "sites_fractional": [["Ga", 0.0002, 0.496, 0.6078], ["Ga", 0.1649, 0.8248, 0.6133], ["Ga", 0.9994, 0.9949, 0.6099], ["Ga", 0.1713, 0.3309, 0.6088], ["Ga", 0.3297, 0.6635, 0.6117], ["Ga", 0.3314, 0.1673, 0.6111], ["Ga", 0.4988, 0.497, 0.6053], ["Ga", 0.6666, 0.8318, 0.6112], ["Ga", 0.5003, 0.006, 0.6099], ["Ga", 0.6698, 0.3336, 0.6067], ["Ga", 0.8282, 0.6634, 0.6086], ["Ga", 0.8302, 0.1552, 0.6079], ["N", 0.1664, 0.6645, 0.5956], ["N", 0.3276, 0.9964, 0.5977], ["N", 0.1663, 0.1625, 0.5952], ["N", 0.3338, 0.5022, 0.5949], ["N", 0.4978, 0.8349, 0.5977], ["N", 0.4996, 0.3309, 0.5939], ["N", 0.665, 0.6653, 0.5946], ["N", 0.8324, 0.9912, 0.5945], ["N", 0.6679, 0.1647, 0.5941], ["N", 0.8346, 0.5011, 0.5946], ["N", 0.0008, 0.8257, 0.5967], ["N", 0.001, 0.3273, 0.596], ["Ga", 0.1673, 0.6676, 0.5535], ["Ga", 0.3317, 0.9992, 0.5542], ["Ga", 0.1668, 0.1658, 0.5532], ["Ga", 0.3327, 0.501, 0.5527], ["Ga", 0.4997, 0.8336, 0.5543], ["Ga", 0.4994, 0.3323, 0.5522], ["Ga", 0.6671, 0.6676, 0.5525], ["Ga", 0.8333, 0.9982, 0.5529], ["Ga", 0.6666, 0.1658, 0.5524], ["Ga", 0.8336, 0.5007, 0.5525], ["Ga", 0.001, 0.8323, 0.5538], ["Ga", 0.0003, 0.3322, 0.5531], ["N", 0.0, 0.5, 0.539], ["N", 0.1667, 0.8333, 0.539], ["N", 0.0, 0.0, 0.539], ["N", 0.1667, 0.3333, 0.539], ["N", 0.3333, 0.6667, 0.539], ["N", 0.3333, 0.1667, 0.539], ["N", 0.5, 0.5, 0.539], ["N", 0.6667, 0.8333, 0.539], ["N", 0.5, 0.0, 0.539], ["N", 0.6667, 0.3333, 0.539], ["N", 0.8333, 0.6667, 0.539], ["N", 0.8333, 0.1667, 0.539], ["Ga", 0.0, 0.5, 0.4965], ["Ga", 0.1667, 0.8333, 0.4965], ["Ga", 0.0, 0.0, 0.4965], ["Ga", 0.1667, 0.3333, 0.4965], ["Ga", 0.3333, 0.6667, 0.4965], ["Ga", 0.3333, 0.1667, 0.4965], ["Ga", 0.5, 0.5, 0.4965], ["Ga", 0.6667, 0.8333, 0.4965], ["Ga", 0.5, 0.0, 0.4965], ["Ga", 0.6667, 0.3333, 0.4965], ["Ga", 0.8333, 0.6667, 0.4965], ["Ga", 0.8333, 0.1667, 0.4965], ["N", 0.1667, 0.6667, 0.4826], ["N", 0.3333, 1.0, 0.4826], ["N", 0.1667, 0.1667, 0.4826], ["N", 0.3333, 0.5, 0.4826], ["N", 0.5, 0.8333, 0.4826], ["N", 0.5, 0.3333, 0.4826], ["N", 0.6667, 0.6667, 0.4826], ["N", 0.8333, 1.0, 0.4826], ["N", 0.6667, 0.1667, 0.4826], ["N", 0.8333, 0.5, 0.4826], ["N", 0.0, 0.8333, 0.4826], ["N", 1.0, 0.3333, 0.4826], ["Ga", 0.1667, 0.6667, 0.4401], ["Ga", 0.3333, 1.0, 0.4401], ["Ga", 0.1667, 0.1667, 0.4401], ["Ga", 0.3333, 0.5, 0.4401], ["Ga", 0.5, 0.8333, 0.4401], ["Ga", 0.5, 0.3333, 0.4401], ["Ga", 0.6667, 0.6667, 0.4401], ["Ga", 0.8333, 1.0, 0.4401], ["Ga", 0.6667, 0.1667, 0.4401], ["Ga", 0.8333, 0.5, 0.4401], ["Ga", 0.0, 0.8333, 0.4401], ["Ga", 1.0, 0.3333, 0.4401], ["N", 0.0, 0.5, 0.4262], ["N", 0.1667, 0.8333, 0.4262], ["N", 0.0, 0.0, 0.4262], ["N", 0.1667, 0.3333, 0.4262], ["N", 0.3333, 0.6667, 0.4262], ["N", 0.3333, 0.1667, 0.4262], ["N", 0.5, 0.5, 0.4262], ["N", 0.6667, 0.8333, 0.4262], ["N", 0.5, 0.0, 0.4262], ["N", 0.6667, 0.3333, 0.4262], ["N", 0.8333, 0.6667, 0.4262], ["N", 0.8333, 0.1667, 0.4262], ["Ga", 0.0, 0.5, 0.3837], ["Ga", 0.1667, 0.8333, 0.3837], ["Ga", 0.0, 0.0, 0.3837], ["Ga", 0.1667, 0.3333, 0.3837], ["Ga", 0.3333, 0.6667, 0.3837], ["Ga", 0.3333, 0.1667, 0.3837], ["Ga", 0.5, 0.5, 0.3837], ["Ga", 0.6667, 0.8333, 0.3837], ["Ga", 0.5, 0.0, 0.3837], ["Ga", 0.6667, 0.3333, 0.3837], ["Ga", 0.8333, 0.6667, 0.3837], ["Ga", 0.8333, 0.1667, 0.3837], ["N", 0.1667, 0.6667, 0.3698], ["N", 0.3333, 1.0, 0.3698], ["N", 0.1667, 0.1667, 0.3698], ["N", 0.3333, 0.5, 0.3698], ["N", 0.5, 0.8333, 0.3698], ["N", 0.5, 0.3333, 0.3698], ["N", 0.6667, 0.6667, 0.3698], ["N", 0.8333, 1.0, 0.3698], ["N", 0.6667, 0.1667, 0.3698], ["N", 0.8333, 0.5, 0.3698], ["N", 0.0, 0.8333, 0.3698], ["N", 1.0, 0.3333, 0.3698], ["H", 0.3333, 1.0, 0.3476], ["H", 0.1667, 0.1667, 0.3476], ["H", 0.3333, 0.5, 0.3476], ["H", 0.5, 0.8333, 0.3476], ["H", 0.6667, 0.6667, 0.3476], ["H", 0.6667, 0.1667, 0.3476], ["H", 0.8333, 0.5, 0.3476], ["H", 0.0, 0.8333, 0.3476], ["H", 1.0, 0.3333, 0.3476], ["Ga", 0.0087, 0.5083, 0.9971], ["Ga", 0.1696, 0.8373, 0.9997], ["Ga", 0.9996, 0.9987, 0.9977], ["Ga", 0.1658, 0.3324, 0.0013], ["Ga", 0.3357, 0.6721, 0.0058], ["Ga", 0.3313, 0.1664, 0.9987], ["Ga", 0.4998, 0.5036, 0.0014], ["Ga", 0.6666, 0.8349, 1.0], ["Ga", 0.5011, 0.0032, 0.0032], ["Ga", 0.664, 0.3341, 0.9982], ["Ga", 0.8376, 0.6701, 0.9983], ["Ga", 0.8302, 0.168, 0.0], ["N", 0.166, 0.671, 0.0153], ["N", 0.3325, 0.0022, 0.0149], ["N", 0.1655, 0.1656, 0.0139], ["N", 0.3331, 0.5011, 0.0151], ["N", 0.5054, 0.8387, 0.0156], ["N", 0.4989, 0.3354, 0.0133], ["N", 0.6699, 0.6685, 0.0135], ["N", 0.8342, 0.002, 0.0135], ["N", 0.6672, 0.1723, 0.0146], ["N", 0.8361, 0.5008, 0.0111], ["N", 0.002, 0.834, 0.0133], ["N", 0.9994, 0.3375, 0.0124], ["Ga", 0.1649, 0.6672, 0.057], ["Ga", 0.3323, 0.0002, 0.0567], ["Ga", 0.1663, 0.1656, 0.056], ["Ga", 0.3333, 0.499, 0.0573], ["Ga", 0.5021, 0.835, 0.0575], ["Ga", 0.4997, 0.3328, 0.0559], ["Ga", 0.6678, 0.6672, 0.0561], ["Ga", 0.8341, 0.0004, 0.0558], ["Ga", 0.6673, 0.1683, 0.0566], ["Ga", 0.8339, 0.5001, 0.0549], ["Ga", 0.0003, 0.8337, 0.0558], ["Ga", 0.9997, 0.3344, 0.0557], ["N", 0.0, 0.5, 0.0703], ["N", 0.1667, 0.8333, 0.0703], ["N", 0.0, 0.0, 0.0703], ["N", 0.1667, 0.3333, 0.0703], ["N", 0.3333, 0.6667, 0.0703], ["N", 0.3333, 0.1667, 0.0703], ["N", 0.5, 0.5, 0.0703], ["N", 0.6667, 0.8333, 0.0703], ["N", 0.5, 0.0, 0.0703], ["N", 0.6667, 0.3333, 0.0703], ["N", 0.8333, 0.6667, 0.0703], ["N", 0.8333, 0.1667, 0.0703], ["Ga", 0.0, 0.5, 0.1128], ["Ga", 0.1667, 0.8333, 0.1128], ["Ga", 0.0, 0.0, 0.1128], ["Ga", 0.1667, 0.3333, 0.1128], ["Ga", 0.3333, 0.6667, 0.1128], ["Ga", 0.3333, 0.1667, 0.1128], ["Ga", 0.5, 0.5, 0.1128], ["Ga", 0.6667, 0.8333, 0.1128], ["Ga", 0.5, 0.0, 0.1128], ["Ga", 0.6667, 0.3333, 0.1128], ["Ga", 0.8333, 0.6667, 0.1128], ["Ga", 0.8333, 0.1667, 0.1128], ["N", 0.1667, 0.6667, 0.1267], ["N", 0.3333, 1.0, 0.1267], ["N", 0.1667, 0.1667, 0.1267], ["N", 0.3333, 0.5, 0.1267], ["N", 0.5, 0.8333, 0.1267], ["N", 0.5, 0.3333, 0.1267], ["N", 0.6667, 0.6667, 0.1267], ["N", 0.8333, 1.0, 0.1267], ["N", 0.6667, 0.1667, 0.1267], ["N", 0.8333, 0.5, 0.1267], ["N", 0.0, 0.8333, 0.1267], ["N", 1.0, 0.3333, 0.1267], ["Ga", 0.1667, 0.6667, 0.1692], ["Ga", 0.3333, 1.0, 0.1692], ["Ga", 0.1667, 0.1667, 0.1692], ["Ga", 0.3333, 0.5, 0.1692], ["Ga", 0.5, 0.8333, 0.1692], ["Ga", 0.5, 0.3333, 0.1692], ["Ga", 0.6667, 0.6667, 0.1692], ["Ga", 0.8333, 1.0, 0.1692], ["Ga", 0.6667, 0.1667, 0.1692], ["Ga", 0.8333, 0.5, 0.1692], ["Ga", 0.0, 0.8333, 0.1692], ["Ga", 1.0, 0.3333, 0.1692], ["N", 0.0, 0.5, 0.1831], ["N", 0.1667, 0.8333, 0.1831], ["N", 0.0, 0.0, 0.1831], ["N", 0.1667, 0.3333, 0.1831], ["N", 0.3333, 0.6667, 0.1831], ["N", 0.3333, 0.1667, 0.1831], ["N", 0.5, 0.5, 0.1831], ["N", 0.6667, 0.8333, 0.1831], ["N", 0.5, 0.0, 0.1831], ["N", 0.6667, 0.3333, 0.1831], ["N", 0.8333, 0.6667, 0.1831], ["N", 0.8333, 0.1667, 0.1831], ["Ga", 0.0, 0.5, 0.2256], ["Ga", 0.1667, 0.8333, 0.2256], ["Ga", 0.0, 0.0, 0.2256], ["Ga", 0.1667, 0.3333, 0.2256], ["Ga", 0.3333, 0.6667, 0.2256], ["Ga", 0.3333, 0.1667, 0.2256], ["Ga", 0.5, 0.5, 0.2256], ["Ga", 0.6667, 0.8333, 0.2256], ["Ga", 0.5, 0.0, 0.2256], ["Ga", 0.6667, 0.3333, 0.2256], ["Ga", 0.8333, 0.6667, 0.2256], ["Ga", 0.8333, 0.1667, 0.2256], ["N", 0.1667, 0.6667, 0.2395], ["N", 0.3333, 1.0, 0.2395], ["N", 0.1667, 0.1667, 0.2395], ["N", 0.3333, 0.5, 0.2395], ["N", 0.5, 0.8333, 0.2395], ["N", 0.5, 0.3333, 0.2395], ["N", 0.6667, 0.6667, 0.2395], ["N", 0.8333, 1.0, 0.2395], ["N", 0.6667, 0.1667, 0.2395], ["N", 0.8333, 0.5, 0.2395], ["N", 0.0, 0.8333, 0.2395], ["N", 1.0, 0.3333, 0.2395], ["H", 0.3333, 1.0, 0.2617], ["H", 0.1667, 0.1667, 0.2617], ["H", 0.3333, 0.5, 0.2617], ["H", 0.5, 0.8333, 0.2617], ["H", 0.6667, 0.6667, 0.2617], ["H", 0.6667, 0.1667, 0.2617], ["H", 0.8333, 0.5, 0.2617], ["H", 0.0, 0.8333, 0.2617], ["H", 1.0, 0.3333, 0.2617], ["Si", 0.9737, 0.6667, 0.7887], ["O", 0.0063, 0.1857, 0.8623], ["O", 0.5328, 0.7602, 0.7917], ["Sc", 0.787, 0.498, 0.8904], ["O", 0.5012, 0.5038, 0.6482], ["O", 0.2164, 0.292, 0.7495], ["O", 0.1465, 0.048, 0.7799], ["O", 0.8176, 0.121, 0.6471], ["O", 0.7827, 0.4502, 0.842], ["Si", 0.1789, 0.2903, 0.7143], ["O", 0.682, 0.0267, 0.9074], ["O", 0.4604, 0.8767, 0.8571], ["Si", 0.7403, 0.9712, 0.7406], ["Si", 0.8621, 0.3987, 0.8195], ["Si", 0.2527, 0.2128, 0.7748], ["Si", 0.7172, 0.7627, 0.8753], ["O", 0.8848, 0.2914, 0.8397], ["N", 0.1199, 0.639, 0.7033], ["N", 0.8925, 0.7091, 0.8159], ["Sc", 0.4749, 0.4723, 0.8783], ["Sc", 0.2957, 0.986, 0.7774], ["Si", 0.4191, 0.6636, 0.7677], ["Si", 0.5215, 0.2039, 0.6605], ["O", 0.5543, 0.7065, 0.8892], ["O", 0.1373, 0.3951, 0.827], ["O", 0.4879, 0.0138, 0.9634], ["Si", 0.0224, 0.4657, 0.7164], ["O", 0.6326, 0.5039, 0.9127], ["O", 0.2941, 0.6429, 0.6509], ["O", 0.6356, 0.3186, 0.9579], ["O", 0.0352, 0.9501, 0.8439], ["O", 0.7841, 0.871, 0.759], ["N", 0.3536, 0.3892, 0.6992], ["Sc", 0.0331, 0.7752, 0.8541], ["O", 0.2026, 0.7851, 0.8423], ["O", 0.2161, 0.3366, 0.6475], ["N", 0.893, 0.6355, 0.7563], ["Si", 0.2121, 0.6962, 0.9478], ["O", 0.9868, 0.5372, 0.8052], ["Sc", 0.9574, 0.9647, 0.6869], ["O", 0.2893, 0.3023, 0.8051], ["N", 0.8279, 0.8356, 0.9051], ["O", 0.6667, 0.3249, 0.6462], ["N", 0.3276, 0.1478, 0.9571], ["N", 0.3788, 0.2169, 0.6514], ["O", 0.3038, 0.531, 0.7857], ["O", 0.6923, 0.2708, 0.7425], ["Sc", 0.9036, 0.9259, 0.8114], ["O", 0.7844, 0.6406, 0.6504], ["Si", 0.0026, 0.2426, 0.8308], ["Sc", 0.9188, 0.295, 0.67], ["Sc", 0.4737, 0.8649, 0.9003], ["N", 0.744, 0.8642, 0.8452], ["O", 0.5962, 0.4734, 0.7377], ["N", 0.4109, 0.8355, 0.6923], ["O", 0.1842, 0.3361, 0.9614], ["O", 0.6254, 0.6209, 0.6962], ["Si", 0.7072, 0.2822, 0.7064], ["O", 0.3142, 0.9327, 0.7363], ["O", 0.0667, 0.5575, 0.9577], ["N", 0.8631, 0.4285, 0.6995], ["Si", 0.7398, 0.5718, 0.8286], ["Si", 0.3484, 0.0075, 0.9473], ["O", 0.4117, 0.9745, 0.8083], ["O", 0.5117, 0.0536, 0.6503], ["Sc", 0.4844, 0.3421, 0.9364], ["O", 0.3382, 0.7311, 0.7514], ["O", 0.8432, 0.6837, 0.9577], ["Sc", 0.7786, 0.7017, 0.7363], ["Si", 0.412, 0.8621, 0.7281], ["Sc", 0.8515, 0.1944, 0.8873], ["Si", 0.3342, 0.0892, 0.8907], ["O", 0.0066, 0.9739, 0.6481], ["N", 0.995, 0.9902, 0.9569], ["O", 0.3402, 0.4128, 0.9107], ["O", 0.4928, 0.5124, 0.9602], ["O", 0.5776, 0.9402, 0.7391], ["N", 0.1626, 0.0262, 0.9026], ["Si", 0.8267, 0.2755, 0.7599], ["Sc", 0.6562, 0.1686, 0.9358], ["O", 0.9644, 0.6771, 0.894], ["O", 0.2831, 0.6956, 0.9165], ["O", 0.1102, 0.1308, 0.7039], ["N", 0.0751, 0.3562, 0.7038], ["O", 0.1297, 0.7893, 0.7796], ["Si", 0.2912, 0.4442, 0.8144], ["Sc", 0.6007, 0.3619, 0.77], ["O", 0.408, 0.5343, 0.8393], ["O", 0.7705, 0.302, 0.7917], ["O", 0.4014, 0.2115, 0.769], ["O", 0.9539, 0.1281, 0.8065], ["Sc", 0.9464, 0.6094, 0.6723], ["N", 0.4137, 0.0213, 0.9129], ["Si", 0.4951, 0.5093, 0.7179], ["O", 0.9717, 0.4129, 0.7509], ["Sc", 0.0035, 0.8278, 0.93], ["O", 0.7338, 0.1604, 0.6949], ["O", 0.3499, 0.0483, 0.8575], ["O", 0.9715, 0.1479, 0.9135], ["Sc", 0.1464, 0.1607, 0.9366], ["O", 0.7931, 0.1462, 0.9607], ["O", 0.7762, 0.9514, 0.7069], ["Sc", 0.314, 0.5105, 0.9419], ["Si", 0.6451, 0.6534, 0.6609], ["Si", 0.3548, 0.9223, 0.8403], ["O", 0.4796, 0.614, 0.7405], ["O", 0.9741, 0.4765, 0.6471], ["Sc", 0.0859, 0.7685, 0.7332], ["O", 0.1563, 0.7775, 0.655], ["N", 0.6531, 0.8033, 0.6518], ["O", 0.6625, 0.8236, 0.9597], ["O", 0.9449, 0.7859, 0.7068], ["Sc", 0.6805, 0.6754, 0.9378], ["Sc", 0.8207, 0.9967, 0.9389], ["Sc", 0.995, 0.0165, 0.8803], ["O", 0.4352, 0.2616, 0.8924], ["Sc", 0.5356, 0.7637, 0.8335], ["O", 0.7818, 0.3147, 0.9028], ["Sc", 0.6318, 0.9618, 0.6749], ["Si", 0.3549, 0.3523, 0.6625], ["N", 0.2005, 0.8438, 0.9563], ["Si", 0.2561, 0.7257, 0.6751], ["O", 0.6281, 0.4826, 0.8039], ["O", 0.823, 0.1306, 0.7547], ["O", 0.5534, 0.2448, 0.6952], ["O", 0.335, 0.6819, 0.9662], ["N", 0.6934, 0.6024, 0.8617]]}, "definitions": "The barrier for holes is the channel's valence edge less the insulator's, and that for electrons is the insulator's conduction edge less the channel's. By our own rule, the glass's valence edge passes over one filled level for every 20 anions, which in oxides usually puts it 0.2 to 0.7 eV under the highest, and with nitrogen can put it further. Its conduction edge passes over up to as many empty levels that are spread over fewer than ten atoms.", "run_times": ["r²SCAN and HSE06 on the channel's crystal (4 atoms): 11 s on 16 vCPUs (Intel Xeon).", "melt, quench and vibrations of the glass with PET-MAD, 6 runs (114 atoms): 1,713 to 3,330 s each on 4 vCPUs (AMD EPYC, Intel Xeon).", "r²SCAN relaxation of the glass in the DFT code, 6 runs (114 atoms): 130 to 407 s each on 16 vCPUs (AMD EPYC).", "levels of the glass in the DFT code, once with HSE06 and twice with dielectric-dependent PBE0, 6 runs (114 atoms): 219 to 658 s each on 16 vCPUs (AMD EPYC, Intel Xeon).", "melt and quench of the insulator on the channel with PET-MAD, 10 runs (295 atoms): 896 to 2,031 s each on 16 vCPUs (AMD EPYC, Intel Xeon).", "r²SCAN relaxation of the stack in the DFT code, 10 runs (385 atoms): 502 to 906 s each on 16 vCPUs (Intel Xeon)."]}